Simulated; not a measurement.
{"series": "Pairs of H in oxygen vacancies in amorphous In–Ga oxide (In:Ga = 1:5)", "what_changes": "the site, named by the metals about the O that was taken out", "about": "These values are gathered from the members' own records, and the series may have further members that aren't given here. A pair of members is compared in the methods that have both. The methods disagree on it if two put it in opposite orders, each by more than any stated margin, and it's otherwise too close to tell if one is within that margin. Signs are counted likewise. A percentage is null where the mean size is within the margin. Agreement between methods doesn't show that they're right.", "quantities": [{"quantity": "the level (+2/0) from the conduction edge, in eV"}, {"quantity": "the level (+2/0) from the conduction edge once each charge has made the most downhill of its lowest few hops, if any, in eV"}, {"quantity": "the formation energy at charge +2, in eV"}, {"quantity": "the formation energy at charge 0, in eV"}, {"quantity": "the energy of filling the same site's vacancy from H₂, from charge 0 to 0, for each H and with electrons at the conduction edge, in eV", "methods_and_checks": ["Plane-wave PAW DFT, in periodic amorphous cells of about 72 metal atoms that a learned potential quenched and r²SCAN relaxed. r²SCAN found the structures, and the hybrids are single points there. DD-PBE0 has 1/ε∞ of exact exchange, and HISS is a double range-separated hybrid. \"HSE06, relaxed\" is no single point, but has each structure converged again in HSE06. At each charge DFT relaxed starting structures about the site, and for a full shell that stayed there a learned potential proposed more. The lowest form at the site was taken, which needn't be the lowest in the cell. Where hops were searched, it then settled, step by step, into any lower minimum that it reaches with its electrons kept, either over less than 0.2 eV or, if that minimum is no hop away, by a way no higher than its lowest hop. Values are for the settled form unless they say otherwise. At charge 0 only forms with both H on metals were searched, and others may lie lower. At +2, which was searched less widely, the pair is H₂, or one H on metal with a hydroxyl near it. A formation energy has the Fermi level at the conduction edge, counts O from ½O₂ and H from ½H₂ at rest, and has Kumagai and Oba's correction for a charge's images. A level (q/q′) is the Fermi level at which those charges tie. Levels are counted from the same method's conduction edge in the perfect cell, with its atoms at rest, so a negative one is in the gap and a positive one in the band. A site that has no such form, as one that traps nothing, has no value. From each method's conduction edge, 29 levels lay on average 0.57 eV higher in r²SCAN than in the RPA with G₀W₀'s edge, and 0.40 higher in HSE06 (19 and 14% of G₀W₀'s gap). DD-PBE0's and HISS's differed from the RPA's by 2 and 5% of it (root mean squares), though their gaps are 17% wider. In a larger sample r²SCAN's offset from the RPA was about 60% greater in Ga₂O₃ than in In-rich films, and HSE06's 35% (from seven and eight levels), so both probably understate a fall in levels with Ga. Shallow forms may ionise in a larger cell, and are commonest in films with little Ga. We found no measured thermodynamic level or formation energy of this defect in an amorphous film, so those and their trends with composition are unchecked. HSE06's gap of amorphous InGaZnO₄ is 21% under measured ones, and DD-PBE0's and HISS's are 8 to 9% over."], "members": [{"member": "cell 1, site 81 (InGa3)", "r²SCAN": -0.01, "HSE06": 0.03, "DD-PBE0": 0.0, "HISS": -0.06, "HSE06, relaxed": 0.03}, {"member": "cell 2, site 98 (Ga3)", "r²SCAN": 0.16, "HSE06": 0.15, "DD-PBE0": 0.08, "HISS": -0.03, "HSE06, relaxed": 0.15}, {"member": "cell 3, site 95 (Ga3)", "r²SCAN": -0.04, "HSE06": 0.05, "DD-PBE0": 0.07, "HISS": 0.18, "HSE06, relaxed": 0.03}, {"member": "cell 5, site 147 (Ga3)", "r²SCAN": 0.03, "HSE06": 0.06, "DD-PBE0": 0.03, "HISS": -0.05, "HSE06, relaxed": 0.07}, {"member": "cell 6, site 101 (InGa2)", "r²SCAN": 0.14, "HSE06": 0.17, "DD-PBE0": 0.14, "HISS": 0.12, "HSE06, relaxed": 0.16}, {"member": "cell 7, site 94 (Ga3)", "r²SCAN": -0.14, "HSE06": -0.1, "DD-PBE0": -0.14, "HISS": -0.2, "HSE06, relaxed": -0.1}, {"member": "cell 8, site 99 (InGa2)", "r²SCAN": 0.06, "HSE06": 0.07, "DD-PBE0": 0.0, "HISS": -0.09, "HSE06, relaxed": 0.07}], "agreement": {"margin": 0.05, "all methods": {"on_each_member's_sign": {"agree": 2, "disagree": 1, "too_close_to_tell": 4}, "on_each_pair's_order": {"agree": 10, "disagree": 4, "too_close_to_tell": 7}}, "HSE06 against r²SCAN": {"on_each_member's_sign": {"agree": 4, "disagree": 0, "too_close_to_tell": 3}, "on_each_pair's_order": {"agree": 14, "disagree": 0, "too_close_to_tell": 7}, "mean_difference": 0.0329, "mean_absolute_difference_as_percent_of_the_mean_size": 43.1, "mean_absolute_difference_in_changes_between_members_as_percent_of_their_mean_size": 27.8}, "DD-PBE0 against r²SCAN": {"on_each_member's_sign": {"agree": 3, "disagree": 0, "too_close_to_tell": 4}, "on_each_pair's_order": {"agree": 12, "disagree": 1, "too_close_to_tell": 8}, "mean_difference": -0.00286, "mean_absolute_difference_as_percent_of_the_mean_size": 44.8, "mean_absolute_difference_in_changes_between_members_as_percent_of_their_mean_size": 53.4}, "HISS against r²SCAN": {"on_each_member's_sign": {"agree": 2, "disagree": 1, "too_close_to_tell": 4}, "on_each_pair's_order": {"agree": 10, "disagree": 4, "too_close_to_tell": 7}, "mean_difference": -0.0471, "mean_absolute_difference_as_percent_of_the_mean_size": 132.8, "mean_absolute_difference_in_changes_between_members_as_percent_of_their_mean_size": 114.3}, "HSE06, relaxed against r²SCAN": {"on_each_member's_sign": {"agree": 4, "disagree": 0, "too_close_to_tell": 3}, "on_each_pair's_order": {"agree": 14, "disagree": 0, "too_close_to_tell": 7}, "mean_difference": 0.03, "mean_absolute_difference_as_percent_of_the_mean_size": 39.7, "mean_absolute_difference_in_changes_between_members_as_percent_of_their_mean_size": 24.1}}}, {"quantity": "the energy of filling the same site's vacancy from H₂, from charge +2 to 0, for each H and with electrons at the conduction edge, in eV", "methods_and_checks": ["Plane-wave PAW DFT, in periodic amorphous cells of about 72 metal atoms that a learned potential quenched and r²SCAN relaxed. r²SCAN found the structures, and the hybrids are single points there. DD-PBE0 has 1/ε∞ of exact exchange, and HISS is a double range-separated hybrid. \"HSE06, relaxed\" is no single point, but has each structure converged again in HSE06. At each charge DFT relaxed starting structures about the site, and for a full shell that stayed there a learned potential proposed more. The lowest form at the site was taken, which needn't be the lowest in the cell. Where hops were searched, it then settled, step by step, into any lower minimum that it reaches with its electrons kept, either over less than 0.2 eV or, if that minimum is no hop away, by a way no higher than its lowest hop. Values are for the settled form unless they say otherwise. At charge 0 only forms with both H on metals were searched, and others may lie lower. At +2, which was searched less widely, the pair is H₂, or one H on metal with a hydroxyl near it. A formation energy has the Fermi level at the conduction edge, counts O from ½O₂ and H from ½H₂ at rest, and has Kumagai and Oba's correction for a charge's images. A level (q/q′) is the Fermi level at which those charges tie. Levels are counted from the same method's conduction edge in the perfect cell, with its atoms at rest, so a negative one is in the gap and a positive one in the band. A site that has no such form, as one that traps nothing, has no value. From each method's conduction edge, 29 levels lay on average 0.57 eV higher in r²SCAN than in the RPA with G₀W₀'s edge, and 0.40 higher in HSE06 (19 and 14% of G₀W₀'s gap). DD-PBE0's and HISS's differed from the RPA's by 2 and 5% of it (root mean squares), though their gaps are 17% wider. In a larger sample r²SCAN's offset from the RPA was about 60% greater in Ga₂O₃ than in In-rich films, and HSE06's 35% (from seven and eight levels), so both probably understate a fall in levels with Ga. Shallow forms may ionise in a larger cell, and are commonest in films with little Ga. We found no measured thermodynamic level or formation energy of this defect in an amorphous film, so those and their trends with composition are unchecked. HSE06's gap of amorphous InGaZnO₄ is 21% under measured ones, and DD-PBE0's and HISS's are 8 to 9% over."], "members": [{"member": "cell 1, site 81 (InGa3)", "r²SCAN": 0.06, "HSE06": -0.13, "DD-PBE0": -0.67, "HISS": -0.62, "HSE06, relaxed": -0.15}, {"member": "cell 2, site 98 (Ga3)", "r²SCAN": 0.63, "HSE06": 0.41, "DD-PBE0": -0.14, "HISS": -0.12, "HSE06, relaxed": 0.39}, {"member": "cell 3, site 95 (Ga3)", "r²SCAN": -0.6, "HSE06": -0.81, "DD-PBE0": -1.3, "HISS": -1.17, "HSE06, relaxed": -0.85}, {"member": "cell 5, site 147 (Ga3)", "r²SCAN": 0.0, "HSE06": -0.21, "DD-PBE0": -0.74, "HISS": -0.72, "HSE06, relaxed": -0.26}, {"member": "cell 6, site 101 (InGa2)", "r²SCAN": -0.47, "HSE06": -0.71, "DD-PBE0": -1.24, "HISS": -1.19, "HSE06, relaxed": -0.75}, {"member": "cell 7, site 94 (Ga3)", "r²SCAN": 0.08, "HSE06": -0.1, "DD-PBE0": -0.6, "HISS": -0.45, "HSE06, relaxed": -0.13}], "agreement": {"margin": 0.05, "all methods": {"on_each_member's_sign": {"agree": 2, "disagree": 3, "too_close_to_tell": 1}, "on_each_pair's_order": {"agree": 13, "disagree": 0, "too_close_to_tell": 2}}, "HSE06 against r²SCAN": {"on_each_member's_sign": {"agree": 3, "disagree": 2, "too_close_to_tell": 1}, "on_each_pair's_order": {"agree": 14, "disagree": 0, "too_close_to_tell": 1}, "mean_difference": -0.208, "mean_absolute_difference_as_percent_of_the_mean_size": 67.9, "mean_absolute_difference_in_changes_between_members_as_percent_of_their_mean_size": 5.0}, "DD-PBE0 against r²SCAN": {"on_each_member's_sign": {"agree": 2, "disagree": 3, "too_close_to_tell": 1}, "on_each_pair's_order": {"agree": 14, "disagree": 0, "too_close_to_tell": 1}, "mean_difference": -0.732, "mean_absolute_difference_as_percent_of_the_mean_size": 238.6, "mean_absolute_difference_in_changes_between_members_as_percent_of_their_mean_size": 8.5}, "HISS against r²SCAN": {"on_each_member's_sign": {"agree": 2, "disagree": 3, "too_close_to_tell": 1}, "on_each_pair's_order": {"agree": 13, "disagree": 0, "too_close_to_tell": 2}, "mean_difference": -0.662, "mean_absolute_difference_as_percent_of_the_mean_size": 215.8, "mean_absolute_difference_in_changes_between_members_as_percent_of_their_mean_size": 20.2}, "HSE06, relaxed against r²SCAN": {"on_each_member's_sign": {"agree": 3, "disagree": 2, "too_close_to_tell": 1}, "on_each_pair's_order": {"agree": 14, "disagree": 0, "too_close_to_tell": 1}, "mean_difference": -0.242, "mean_absolute_difference_as_percent_of_the_mean_size": 78.8, "mean_absolute_difference_in_changes_between_members_as_percent_of_their_mean_size": 6.5}}}, {"quantity": "the barrier of the lowest hop found at charge 0 (H moves among the metals), in eV", "methods_and_checks": ["Plane-wave PAW DFT, in periodic amorphous cells of about 72 metal atoms that a learned potential quenched and r²SCAN relaxed. r²SCAN found the structures, and the hybrids are single points there. DD-PBE0 has 1/ε∞ of exact exchange, and HISS is a double range-separated hybrid. \"HSE06, relaxed\" is no single point, but has each structure converged again in HSE06. At each charge DFT relaxed starting structures about the site, and for a full shell that stayed there a learned potential proposed more. The lowest form at the site was taken, which needn't be the lowest in the cell. Where hops were searched, it then settled, step by step, into any lower minimum that it reaches with its electrons kept, either over less than 0.2 eV or, if that minimum is no hop away, by a way no higher than its lowest hop. Values are for the settled form unless they say otherwise. At charge 0 only forms with both H on metals were searched, and others may lie lower. At +2, which was searched less widely, the pair is H₂, or one H on metal with a hydroxyl near it. A hop moves an O or H by over 1.5 Å to another site, or changes what an H is bonded to. It keeps any trapped electrons at every minimum and saddle on its way, and in r²SCAN has a barrier back of at least 0.15 eV. Its barrier is r²SCAN's highest saddle over the start, with no zero-point energy or correction for images. Where it has several, those within 0.1 eV of that one were tested too, and some lower ones, as where its prefactor is large. Its rate adds the waiting time over any of them that lengthens the wait by a quarter or more in some method. An untested one may still be the slowest. A rate is along that one way, and counts no time in any minimum but the start. A hop's end may fall further. A single hop may be undone, so these aren't the activation energies of diffusion. A hop is a site's lowest of its sort in r²SCAN, even where the defect would sooner ionise. A site has no value where none of that sort was converged, and may have none where its search suggests a lower one, so those that have one needn't be typical. Nor has it one in a method in which the hop is shallow, with a filled level at its start or a counted saddle over the conduction edge or within 0.3 eV of it. Against the RPA at the same structures, 36 barriers of defects with H were on average 12% lower in r²SCAN, and 7 to 8% in HSE06 and DD-PBE0, while HISS's scattered by 12%. For 24 of bare vacancies, the root mean square difference was 5% in HSE06 and DD-PBE0, 10% in r²SCAN and 14% in HISS. Converged again in cells eight times as large, in r²SCAN at the lower cutoff, 61 barriers moved by 0.10 eV (root mean square; 12% of their mean), and most where the defect rearranges the film widely. Nine more had saddles whose filled level lay over r²SCAN's conduction edge or within 0.3 eV of it, and at least four of those ionised. Even with their electrons kept at the defect, the nine fell by 25% on average (17% in HSE06 at those structures), and two by over 75%. We found no measured barrier or rate that is known to be this defect's, so these values are unchecked. Models of films' anneals and transistors' drift that were built on like calculations have missed their tests against measurements."], "members": [{"member": "cell 1, site 81 (InGa3)", "r²SCAN": 1.43, "HSE06": 1.31, "DD-PBE0": 1.3, "HISS": 1.28, "HSE06, relaxed": 1.32}, {"member": "cell 2, site 98 (Ga3)", "r²SCAN": 1.05, "HSE06": 1.01, "DD-PBE0": 1.0, "HISS": 0.99, "HSE06, relaxed": 1.01}, {"member": "cell 3, site 95 (Ga3)", "r²SCAN": 0.55, "HSE06": 0.56, "DD-PBE0": 0.58, "HISS": 0.59, "HSE06, relaxed": 0.56}, {"member": "cell 4, site 140 (Ga3)", "note": "Its defect led to a lower form of the cell.", "r²SCAN": 1.56, "HSE06": 1.63, "DD-PBE0": 1.67, "HISS": 1.82, "HSE06, relaxed": 1.64}, {"member": "cell 5, site 147 (Ga3)", "r²SCAN": 1.09, "HSE06": 1.09, "DD-PBE0": 1.13, "HISS": 1.26, "HSE06, relaxed": 1.1}, {"member": "cell 6, site 101 (InGa2)", "r²SCAN": 0.56, "HSE06": 0.53, "DD-PBE0": 0.54, "HISS": 0.59, "HSE06, relaxed": 0.53}, {"member": "cell 7, site 94 (Ga3)", "r²SCAN": 0.97, "HSE06": 1.04, "DD-PBE0": 1.06, "HISS": 1.11, "HSE06, relaxed": 1.03}, {"member": "cell 8, site 99 (InGa2)", "r²SCAN": 0.69, "HSE06": 0.73, "DD-PBE0": 0.79, "HISS": 0.9, "HSE06, relaxed": 0.72}], "agreement": {"margin": 0.05, "all methods": {"on_each_member's_sign": {"agree": 8, "disagree": 0}, "on_each_pair's_order": {"agree": 23, "disagree": 1, "too_close_to_tell": 4}}, "HSE06 against r²SCAN": {"on_each_member's_sign": {"agree": 8, "disagree": 0}, "on_each_pair's_order": {"agree": 24, "disagree": 0, "too_close_to_tell": 4}, "mean_difference": 0.0, "mean_absolute_difference_as_percent_of_the_mean_size": 4.8, "mean_absolute_difference_in_changes_between_members_as_percent_of_their_mean_size": 16.5}, "DD-PBE0 against r²SCAN": {"on_each_member's_sign": {"agree": 8, "disagree": 0}, "on_each_pair's_order": {"agree": 25, "disagree": 1, "too_close_to_tell": 2}, "mean_difference": 0.0212, "mean_absolute_difference_as_percent_of_the_mean_size": 7.2, "mean_absolute_difference_in_changes_between_members_as_percent_of_their_mean_size": 21.8}, "HISS against r²SCAN": {"on_each_member's_sign": {"agree": 8, "disagree": 0}, "on_each_pair's_order": {"agree": 24, "disagree": 1, "too_close_to_tell": 3}, "mean_difference": 0.08, "mean_absolute_difference_as_percent_of_the_mean_size": 13.4, "mean_absolute_difference_in_changes_between_members_as_percent_of_their_mean_size": 37.3}, "HSE06, relaxed against r²SCAN": {"on_each_member's_sign": {"agree": 8, "disagree": 0}, "on_each_pair's_order": {"agree": 25, "disagree": 0, "too_close_to_tell": 3}, "mean_difference": 0.00125, "mean_absolute_difference_as_percent_of_the_mean_size": 4.7, "mean_absolute_difference_in_changes_between_members_as_percent_of_their_mean_size": 15.8}}}, {"quantity": "the barrier of the lowest hop found at charge 0 (from two H on metals to one H on metal and a hydroxyl), in eV", "methods_and_checks": ["Plane-wave PAW DFT, in periodic amorphous cells of about 72 metal atoms that a learned potential quenched and r²SCAN relaxed. r²SCAN found the structures, and the hybrids are single points there. DD-PBE0 has 1/ε∞ of exact exchange, and HISS is a double range-separated hybrid. \"HSE06, relaxed\" is no single point, but has each structure converged again in HSE06. At each charge DFT relaxed starting structures about the site, and for a full shell that stayed there a learned potential proposed more. The lowest form at the site was taken, which needn't be the lowest in the cell. Where hops were searched, it then settled, step by step, into any lower minimum that it reaches with its electrons kept, either over less than 0.2 eV or, if that minimum is no hop away, by a way no higher than its lowest hop. Values are for the settled form unless they say otherwise. At charge 0 only forms with both H on metals were searched, and others may lie lower. At +2, which was searched less widely, the pair is H₂, or one H on metal with a hydroxyl near it. A hop moves an O or H by over 1.5 Å to another site, or changes what an H is bonded to. It keeps any trapped electrons at every minimum and saddle on its way, and in r²SCAN has a barrier back of at least 0.15 eV. Its barrier is r²SCAN's highest saddle over the start, with no zero-point energy or correction for images. Where it has several, those within 0.1 eV of that one were tested too, and some lower ones, as where its prefactor is large. Its rate adds the waiting time over any of them that lengthens the wait by a quarter or more in some method. An untested one may still be the slowest. A rate is along that one way, and counts no time in any minimum but the start. A hop's end may fall further. A single hop may be undone, so these aren't the activation energies of diffusion. A hop is a site's lowest of its sort in r²SCAN, even where the defect would sooner ionise. A site has no value where none of that sort was converged, and may have none where its search suggests a lower one, so those that have one needn't be typical. Nor has it one in a method in which the hop is shallow, with a filled level at its start or a counted saddle over the conduction edge or within 0.3 eV of it. Against the RPA at the same structures, 36 barriers of defects with H were on average 12% lower in r²SCAN, and 7 to 8% in HSE06 and DD-PBE0, while HISS's scattered by 12%. For 24 of bare vacancies, the root mean square difference was 5% in HSE06 and DD-PBE0, 10% in r²SCAN and 14% in HISS. Converged again in cells eight times as large, in r²SCAN at the lower cutoff, 61 barriers moved by 0.10 eV (root mean square; 12% of their mean), and most where the defect rearranges the film widely. Nine more had saddles whose filled level lay over r²SCAN's conduction edge or within 0.3 eV of it, and at least four of those ionised. Even with their electrons kept at the defect, the nine fell by 25% on average (17% in HSE06 at those structures), and two by over 75%. We found no measured barrier or rate that is known to be this defect's, so these values are unchecked. Models of films' anneals and transistors' drift that were built on like calculations have missed their tests against measurements."], "members": [{"member": "cell 1, site 81 (InGa3)", "r²SCAN": 1.59, "HSE06": 1.6, "DD-PBE0": 1.66, "HISS": 1.81, "HSE06, relaxed": 1.59}, {"member": "cell 2, site 98 (Ga3)", "r²SCAN": 1.02, "HSE06": 1.09, "DD-PBE0": 1.18, "HISS": 1.36, "HSE06, relaxed": 1.1}, {"member": "cell 3, site 95 (Ga3)", "r²SCAN": 1.76, "HSE06": 1.74, "DD-PBE0": 1.74, "HISS": 1.6, "HSE06, relaxed": 1.75}, {"member": "cell 4, site 140 (Ga3)", "note": "Its defect led to a lower form of the cell.", "r²SCAN": 1.33, "HSE06": 1.33, "DD-PBE0": 1.36, "HISS": 1.43, "HSE06, relaxed": 1.33}, {"member": "cell 5, site 147 (Ga3)", "r²SCAN": 0.9, "HSE06": 0.93, "DD-PBE0": 0.99, "HISS": 1.15, "HSE06, relaxed": 0.93}, {"member": "cell 6, site 101 (InGa2)", "r²SCAN": 0.89, "HSE06": 0.92, "DD-PBE0": 0.99, "HISS": 1.12, "HSE06, relaxed": 0.93}, {"member": "cell 7, site 94 (Ga3)", "r²SCAN": 0.73, "HSE06": 0.87, "DD-PBE0": 0.96, "HISS": 1.1, "HSE06, relaxed": 0.87}, {"member": "cell 8, site 99 (InGa2)", "r²SCAN": 1.07, "HSE06": 1.1, "DD-PBE0": 1.16, "HISS": 1.3, "HSE06, relaxed": 1.1}], "agreement": {"margin": 0.05, "all methods": {"on_each_member's_sign": {"agree": 8, "disagree": 0}, "on_each_pair's_order": {"agree": 23, "disagree": 1, "too_close_to_tell": 4}}, "HSE06 against r²SCAN": {"on_each_member's_sign": {"agree": 8, "disagree": 0}, "on_each_pair's_order": {"agree": 25, "disagree": 0, "too_close_to_tell": 3}, "mean_difference": 0.0363, "mean_absolute_difference_as_percent_of_the_mean_size": 3.6, "mean_absolute_difference_in_changes_between_members_as_percent_of_their_mean_size": 12.7}, "DD-PBE0 against r²SCAN": {"on_each_member's_sign": {"agree": 8, "disagree": 0}, "on_each_pair's_order": {"agree": 24, "disagree": 0, "too_close_to_tell": 4}, "mean_difference": 0.0937, "mean_absolute_difference_as_percent_of_the_mean_size": 8.5, "mean_absolute_difference_in_changes_between_members_as_percent_of_their_mean_size": 20.7}, "HISS against r²SCAN": {"on_each_member's_sign": {"agree": 8, "disagree": 0}, "on_each_pair's_order": {"agree": 23, "disagree": 1, "too_close_to_tell": 4}, "mean_difference": 0.198, "mean_absolute_difference_as_percent_of_the_mean_size": 20.5, "mean_absolute_difference_in_changes_between_members_as_percent_of_their_mean_size": 41.5}, "HSE06, relaxed against r²SCAN": {"on_each_member's_sign": {"agree": 8, "disagree": 0}, "on_each_pair's_order": {"agree": 26, "disagree": 0, "too_close_to_tell": 2}, "mean_difference": 0.0388, "mean_absolute_difference_as_percent_of_the_mean_size": 3.6, "mean_absolute_difference_in_changes_between_members_as_percent_of_their_mean_size": 13.0}}}, {"quantity": "the barrier of the lowest hop found at charge 0 (from two H on metals to H₂), in eV", "methods_and_checks": ["Plane-wave PAW DFT, in periodic amorphous cells of about 72 metal atoms that a learned potential quenched and r²SCAN relaxed. r²SCAN found the structures, and the hybrids are single points there. DD-PBE0 has 1/ε∞ of exact exchange, and HISS is a double range-separated hybrid. \"HSE06, relaxed\" is no single point, but has each structure converged again in HSE06. At each charge DFT relaxed starting structures about the site, and for a full shell that stayed there a learned potential proposed more. The lowest form at the site was taken, which needn't be the lowest in the cell. Where hops were searched, it then settled, step by step, into any lower minimum that it reaches with its electrons kept, either over less than 0.2 eV or, if that minimum is no hop away, by a way no higher than its lowest hop. Values are for the settled form unless they say otherwise. At charge 0 only forms with both H on metals were searched, and others may lie lower. At +2, which was searched less widely, the pair is H₂, or one H on metal with a hydroxyl near it. A hop moves an O or H by over 1.5 Å to another site, or changes what an H is bonded to. It keeps any trapped electrons at every minimum and saddle on its way, and in r²SCAN has a barrier back of at least 0.15 eV. Its barrier is r²SCAN's highest saddle over the start, with no zero-point energy or correction for images. Where it has several, those within 0.1 eV of that one were tested too, and some lower ones, as where its prefactor is large. Its rate adds the waiting time over any of them that lengthens the wait by a quarter or more in some method. An untested one may still be the slowest. A rate is along that one way, and counts no time in any minimum but the start. A hop's end may fall further. A single hop may be undone, so these aren't the activation energies of diffusion. A hop is a site's lowest of its sort in r²SCAN, even where the defect would sooner ionise. A site has no value where none of that sort was converged, and may have none where its search suggests a lower one, so those that have one needn't be typical. Nor has it one in a method in which the hop is shallow, with a filled level at its start or a counted saddle over the conduction edge or within 0.3 eV of it. Against the RPA at the same structures, 36 barriers of defects with H were on average 12% lower in r²SCAN, and 7 to 8% in HSE06 and DD-PBE0, while HISS's scattered by 12%. For 24 of bare vacancies, the root mean square difference was 5% in HSE06 and DD-PBE0, 10% in r²SCAN and 14% in HISS. Converged again in cells eight times as large, in r²SCAN at the lower cutoff, 61 barriers moved by 0.10 eV (root mean square; 12% of their mean), and most where the defect rearranges the film widely. Nine more had saddles whose filled level lay over r²SCAN's conduction edge or within 0.3 eV of it, and at least four of those ionised. Even with their electrons kept at the defect, the nine fell by 25% on average (17% in HSE06 at those structures), and two by over 75%. We found no measured barrier or rate that is known to be this defect's, so these values are unchecked. Models of films' anneals and transistors' drift that were built on like calculations have missed their tests against measurements."], "members": [{"member": "cell 1, site 81 (InGa3)", "r²SCAN": 1.78, "HSE06": 1.84, "DD-PBE0": 1.91, "HISS": 2.08, "HSE06, relaxed": 1.84}, {"member": "cell 2, site 98 (Ga3)", "r²SCAN": 1.35, "HSE06": 1.49, "DD-PBE0": 1.6, "HISS": 1.76, "HSE06, relaxed": 1.49}, {"member": "cell 3, site 95 (Ga3)", "r²SCAN": 1.79, "HSE06": 1.9, "DD-PBE0": 1.99, "HISS": 2.15, "HSE06, relaxed": 1.88}, {"member": "cell 4, site 140 (Ga3)", "note": "Its defect led to a lower form of the cell.", "r²SCAN": 1.39, "HSE06": 1.45, "DD-PBE0": 1.49, "HISS": 1.6, "HSE06, relaxed": 1.43}, {"member": "cell 5, site 147 (Ga3)", "r²SCAN": 1.54, "HSE06": 1.59, "DD-PBE0": 1.65, "HISS": 1.77, "HSE06, relaxed": 1.6}, {"member": "cell 6, site 101 (InGa2)", "r²SCAN": 0.96, "HSE06": 1.03, "DD-PBE0": 1.08, "HISS": 1.18, "HSE06, relaxed": 1.04}, {"member": "cell 7, site 94 (Ga3)", "HSE06": 1.5, "DD-PBE0": 1.59, "HISS": 1.69, "HSE06, relaxed": 1.5}, {"member": "cell 8, site 99 (InGa2)", "r²SCAN": 1.37, "HSE06": 1.49, "DD-PBE0": 1.63, "HISS": 1.83, "HSE06, relaxed": 1.49}], "agreement": {"margin": 0.05, "all methods": {"on_each_member's_sign": {"agree": 8, "disagree": 0}, "on_each_pair's_order": {"agree": 19, "disagree": 1, "too_close_to_tell": 8}}, "DD-PBE0 against HSE06": {"on_each_member's_sign": {"agree": 8, "disagree": 0}, "on_each_pair's_order": {"agree": 20, "disagree": 0, "too_close_to_tell": 8}, "mean_difference": 0.0812, "mean_absolute_difference_as_percent_of_the_mean_size": 5.3, "mean_absolute_difference_in_changes_between_members_as_percent_of_their_mean_size": 13.3}, "HISS against HSE06": {"on_each_member's_sign": {"agree": 8, "disagree": 0}, "on_each_pair's_order": {"agree": 20, "disagree": 1, "too_close_to_tell": 7}, "mean_difference": 0.221, "mean_absolute_difference_as_percent_of_the_mean_size": 14.4, "mean_absolute_difference_in_changes_between_members_as_percent_of_their_mean_size": 26.2}, "HSE06, relaxed against HSE06": {"on_each_member's_sign": {"agree": 8, "disagree": 0}, "on_each_pair's_order": {"agree": 21, "disagree": 0, "too_close_to_tell": 7}, "mean_difference": -0.0025, "mean_absolute_difference_as_percent_of_the_mean_size": 0.5, "mean_absolute_difference_in_changes_between_members_as_percent_of_their_mean_size": 4.3}, "r²SCAN against HSE06": {"on_each_member's_sign": {"agree": 7, "disagree": 0}, "on_each_pair's_order": {"agree": 17, "disagree": 0, "too_close_to_tell": 4}, "mean_difference": -0.0871, "mean_absolute_difference_as_percent_of_the_mean_size": 5.7, "mean_absolute_difference_in_changes_between_members_as_percent_of_their_mean_size": 12.6}}}]}